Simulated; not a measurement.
{"material": "ZrO2 with Be on 3.12% of the cation sites and compensating vacancies on 1.56% of the O sites, as a (111) film at -2% biaxial strain", "series": ["ZrO2 with 1 X on cation sites and 1 anion vacancy, in a cell of 32 formula units, as a (111) film at -2% strain: the element X changes", "Fluorite oxides with 1 Be on cation sites and 1 anion vacancy, in a cell of 32 formula units, as a (111) film at -2% strain: the host changes", "ZrO2 with 1 Be on cation sites and 1 anion vacancy, in a cell of 32 formula units, as a (111) film: the strain changes"], "method": "Plane-wave PAW DFT in our DFT code, with static nuclei, in a neutral periodic cell of 32 formula units, Zr31BeO63. Structures were searched with the learned potential PET-MAD, which also proposed the steps, and relaxed on r²SCAN+rVV10's forces at the k-point (¼, ¼, ¼). Values in r²SCAN, PBEsol and LDA are each relaxed again in that functional, on its own lattice, and HSE06's are single points on the r²SCAN+rVV10 structures. Energies, gaps and charges are taken on four k-points that include Γ, after a search for lower electronic states, which also tries spin in the main method, and in the others if the gap is narrow. A gap is between the last filled and the first empty level there, a defect's included. The smooth cutoff is centred at 570 eV, or 510 eV in HSE06. The film is a bulk cell with no surfaces, whose plane is held at this strain from the same composition's stress-free polar phase (positive is tensile). It can stretch and shear out of that plane. The polar phase's long axis is a, its polar and spacer layers alternate along b, and its polar axis is c. Space groups are those of the pure oxides. The starting state was tested for a plateau by relaxing its atoms further, towards 0.001 eV/Å, and then its cell if they moved, and any fall of over 0.5 meV per formula unit was kept. The reversed states and any minimum on a route weren't tested so. The cations are in one fixed quasi-random arrangement. Coordinations are Hoppe's effective ones, with their weighted bond lengths. The dopants' and vacancies' sites aren't searched again in the reversed state, so it can differ in energy. Uniform reversal is a climbing elastic band on which the rows of anions along c are held in step, as is the ions' net shift along a and b. The atoms are otherwise free. A barrier is its top over the starting state. That top wasn't tested for a second unstable direction, so a lower way may lie beside it. The polarisation is half the charge that a reversal moves along c, by Berry phases. Those phases, and the images' and the reversed state's energies, are at (¼, ¼, ¼). The steepest slope is the field along c at which the band's own path would run downhill throughout. Nothing is relaxed in a field, so it only estimates the intrinsic coercive field. Real films switch by nuclei and moving walls, at lower fields. The free path holds no atoms, and its barrier depends on the cell's size. It was searched with PET-MAD, on which its way between the saddles rests. The other methods have only the saddle that is highest in the main one.", "known_errors": ["The checks against measurements give mean differences, for r²SCAN+rVV10 unless another method is named. Our marks were set beforehand. A value's is in brackets, and changes between compositions or stresses have to be within 50% of their size, with 80% going the right way.", "The polarisation by the tetragonal route, against spontaneous ones inferred from Y-doped HfO2 films: 12% off on 3 values (mark 20%). This met our marks.", "That polarisation, against √3 times the remanent one of (111) HfO2 films with Ce, Y or Zr: 2.1 times as large on 5 values (mark 20%); the changes are 46% off; 2 of 2 go the right way. This missed our marks. A remanent value counts only the part of a film that is polar and switches.", "The steepest slope of a uniform reversal's energy against its polarisation, on the route where it's least, against the coercive fields along c of (111) HfO2 films with Ce, Y or Zr: 7.7 times as large on 5 values (mark 50%). This missed our marks. Films switch by nuclei and moving walls.", "Barriers have no measured values. Other dopants weren't checked, nor the effects of vacancies or strain.", "VASP's r²SCAN+rVV10 differs by 4% on 22 barriers (of 74 meV per formula unit on average).", "In undoped crystals, on 24 barriers (of 106 meV per formula unit on average), the differences from the RPA are 5% for r²SCAN+rVV10, 7% for r²SCAN, 5% for PBEsol, 9% for LDA and 12% for HSE06.", "The free path is searched twice, the second time harder, and the lower sound one is kept. ", "Our DFT code warns that the Berry phases' mesh is coarse, but 2×2×4 k-points changed 15 polarisations by 0.3% at most.", "Another quasi-random arrangement of the dopants changed 48 uniform barriers by 11% on average, and 37 meV per formula unit at most."], "doubts": ["Some of these results are doubtful; see the notes after them."], "starting_state": {"r²SCAN+rVV10": {"a_b_c_A": [5.227, 5.039, 5.029], "angles_deg": [88.6, 88.7, 88.6], "volume_per_cation_site_A3": 33.09, "by_element": {"Be": {"coordination": 3.0, "bond_A": 1.564, "bader_charge_e": 1.76}, "Zr": {"coordination": 6.7, "bond_A": 2.128, "bader_charge_e": 2.68}, "O": {"coordination": 3.3, "bond_A": 2.101, "bader_charge_e": -1.35}}, "mean_anion_shifts_from_fluorite_A": {"tetragonal_along_a": 0.354, "polar_along_c": 0.286, "antipolar_along_c": 0.294}, "mean_stress_in_the_plane_GPa": -8.0}, "gap_eV": {"r²SCAN+rVV10": 3.95, "HSE06": 5.09}}, "uniform_reversal": {"by the tetragonal structure": {"motion": "The threefold oxygens go back through their fluorite sites, and the same layers end polar.", "barrier_meV_per_formula_unit": {"r²SCAN+rVV10": 23.0, "r²SCAN": 20.7, "PBEsol": 20.4, "LDA": 18.1, "HSE06": 18.2}, "polarisation_uC_per_cm2": {"r²SCAN+rVV10": 53.1, "r²SCAN": 50.6, "PBEsol": 53.3, "LDA": 55.3}, "steepest_slope_as_a_field_there_and_back_MV_per_cm": {"r²SCAN+rVV10": [13.1, 10.7], "r²SCAN": [14.9, 10.6]}, "reversed_state's_energy_meV_per_formula_unit": {"r²SCAN+rVV10": -2.7, "r²SCAN": -4.0, "PBEsol": -4.6, "LDA": -3.5}, "no_field": "In PBEsol and LDA the band takes another way, or is too irregular for one.", "r²SCAN+rVV10": {"band": "It began as a straight one by the undistorted tetragonal structure, since a band by way of the relaxed tetragonal minimum was higher.", "note": "A structure on the way lies below both polar states, so they're only metastable against it.", "polarisation_normal_to_the_film_uC_per_cm2": 31.8, "anions'_mean_travel_against_the_cations_A": 0.561, "effective_charge_of_an_anion_over_that_travel_e": -1.99, "images": {"charge_switched_uC_per_cm2": [0.0, 6.9, 14.5, 24.3, 36.9, 46.7, 56.5, 60.3, 67.5, 80.5, 91.1, 99.1, 106.2], "energy_meV_per_formula_unit": [0.0, 5.5, 16.9, 23.2, 15.2, 1.7, -14.5, -1.0, 2.8, 12.6, 10.8, 2.1, -2.7], "largest_force_left_eV_per_A": 0.05}}, "top": {"r²SCAN+rVV10": {"a_b_c_A": [5.215, 5.067, 5.055], "angles_deg": [88.0, 88.5, 88.4], "volume_per_cation_site_A3": 33.35, "by_element": {"Be": {"coordination": 3.0, "bond_A": 1.563, "bader_charge_e": 1.76}, "Zr": {"coordination": 6.4, "bond_A": 2.125, "bader_charge_e": 2.69}, "O": {"coordination": 3.2, "bond_A": 2.101, "bader_charge_e": -1.35}}, "mean_anion_shifts_from_fluorite_A": {"tetragonal_along_a": 0.302, "polar_along_c": 0.154, "antipolar_along_c": 0.139}, "mean_stress_in_the_plane_GPa": -7.0}, "gap_eV": {"r²SCAN+rVV10": 4.34, "HSE06": 5.5}}}, "with the layers changing roles": {"motion": "The spacer layers turn polar as the polar ones turn into spacers. Halfway is the Pbcn structure, or the tetragonal one where the antipolar shift vanishes.", "no_band_to_a_reversed_state": "In r²SCAN+rVV10 the reversed state relaxed to a structure nearer to the tetragonal phase. It ended 0.20 Å rms from the pure tetragonal phase, with 1 atom over 0.7 Å from its sites, and 8% of the way to the antipolar phase."}, "across the cation planes": {"motion": "The threefold oxygens go on through a plane of cations, by the Pbcm structure. That moves charge the opposite way to the other two routes.", "barrier_meV_per_formula_unit": {"r²SCAN+rVV10": 113.4, "r²SCAN": 128.1, "PBEsol": 116.5, "LDA": 110.3, "HSE06": 147.5}, "polarisation_uC_per_cm2": {"r²SCAN+rVV10": 70.8, "r²SCAN": 72.1, "PBEsol": 71.5, "LDA": 72.7}, "steepest_slope_as_a_field_there_and_back_MV_per_cm": {"r²SCAN+rVV10": [18.9, 11.5], "r²SCAN": [20.2, 12.8], "PBEsol": [18.9, 11.8], "LDA": [19.0, 11.3]}, "reversed_state's_energy_meV_per_formula_unit": {"r²SCAN+rVV10": 8.6, "r²SCAN": 9.0, "PBEsol": 5.8, "LDA": 4.8}, "r²SCAN+rVV10": {"polarisation_normal_to_the_film_uC_per_cm2": 42.4, "anions'_mean_travel_against_the_cations_A": 0.747, "effective_charge_of_an_anion_over_that_travel_e": -1.99, "images": {"charge_switched_uC_per_cm2": [0.0, 9.4, 17.7, 31.1, 48.7, 68.4, 92.7, 112.1, 123.6, 133.6, 141.5], "energy_meV_per_formula_unit": [0.0, 25.6, 45.0, 70.9, 99.8, 113.5, 91.2, 49.8, 32.5, 13.8, 8.6], "largest_force_left_eV_per_A": 0.06}}, "top": {"r²SCAN+rVV10": {"a_b_c_A": [5.251, 5.006, 4.947], "angles_deg": [89.9, 89.3, 88.7], "volume_per_cation_site_A3": 32.5, "by_element": {"Be": {"coordination": 2.9, "bond_A": 1.586, "bader_charge_e": 1.76}, "Zr": {"coordination": 6.2, "bond_A": 2.121, "bader_charge_e": 2.67}, "O": {"coordination": 3.0, "bond_A": 2.091, "bader_charge_e": -1.34}}, "mean_anion_shifts_from_fluorite_A": {"tetragonal_along_a": 0.383, "polar_along_c": 0.642, "antipolar_along_c": 0.624}, "mean_stress_in_the_plane_GPa": -4.5}, "gap_eV": {"r²SCAN+rVV10": 3.56, "HSE06": 4.69}}}}, "easiest_uniform_route": {"r²SCAN+rVV10": "by the tetragonal structure", "r²SCAN": "by the tetragonal structure", "PBEsol": "by the tetragonal structure", "LDA": "by the tetragonal structure", "HSE06": "by the tetragonal structure"}, "lowest_free_path_found": {"search": "PET-MAD relaxed 8 paths, towards 2 reversed states. The one that was kept, by its r²SCAN+rVV10 top, began as the route by the tetragonal structure, taken as a moving front. It has 2 high summits in PET-MAD, of which r²SCAN+rVV10 refined 1.", "barrier_meV_per_formula_unit": {"r²SCAN+rVV10": 19.3, "r²SCAN": 17.3, "PBEsol": 16.8, "LDA": 14.5, "HSE06": 14.7}, "PET-MAD": {"deepest_well_on_the_way_under_both_polar_states_meV_per_formula_unit": 25}, "r²SCAN+rVV10": {"barrier_eV_per_cell": 0.62, "barrier_over_the_lowest_uniform_one": 0.84, "rows_of_oxygen_at_the_top": {"under a fifth of the way": 3, "on their way": 5, "over four fifths of the way": 0}}, "top": {"r²SCAN+rVV10": {"a_b_c_A": [5.204, 5.074, 5.061], "angles_deg": [87.9, 88.6, 88.5], "volume_per_cation_site_A3": 33.36, "by_element": {"Be": {"coordination": 3.0, "bond_A": 1.56, "bader_charge_e": 1.76}, "Zr": {"coordination": 6.4, "bond_A": 2.125, "bader_charge_e": 2.69}, "O": {"coordination": 3.2, "bond_A": 2.102, "bader_charge_e": -1.35}}, "mean_anion_shifts_from_fluorite_A": {"tetragonal_along_a": 0.308, "polar_along_c": 0.172, "antipolar_along_c": 0.15}, "mean_stress_in_the_plane_GPa": -6.8}, "gap_eV": {"r²SCAN+rVV10": 4.33, "HSE06": 5.48}}}, "changes": {"from": "ZrO2 with Be on 3.12% of the cation sites and compensating vacancies on 1.56% of the O sites, as a (111) film at 0% biaxial strain", "the barrier to uniform reversal by the tetragonal structure, in meV per formula unit": {"r²SCAN+rVV10": 0.2, "r²SCAN": -2.0, "PBEsol": -0.6, "LDA": -1.0, "HSE06": -2.4, "methods_agree_on_the_sign": "too close to tell"}, "the barrier to uniform reversal across the cation planes, in meV per formula unit": {"r²SCAN+rVV10": -28.8, "r²SCAN": -28.2, "PBEsol": -26.7, "LDA": -29.4, "HSE06": -29.2, "methods_agree_on_the_sign": "yes"}, "the barrier on the lowest free path found, in meV per formula unit": {"r²SCAN+rVV10": -1.6, "r²SCAN": -2.4, "PBEsol": -2.2, "LDA": -1.6, "HSE06": -3.7, "methods_agree_on_the_sign": "too close to tell"}, "the polarisation that reverses by the tetragonal structure, in μC/cm²": {"r²SCAN+rVV10": 3.8, "r²SCAN": 3.5, "PBEsol": 3.5, "LDA": 3.8, "methods_agree_on_the_sign": "yes"}, "the polarisation that reverses across the cation planes, in μC/cm²": {"r²SCAN+rVV10": 0.6, "r²SCAN": 0.3, "PBEsol": 1.0, "LDA": 1.9, "methods_agree_on_the_sign": "too close to tell"}}, "r²SCAN+rVV10_structure_at_the_top_by_the_tetragonal_structure": {"cell_A": [[10.427, 0.181, 0.165], [0.099, 10.132, 0.165], [0.099, 0.181, 10.109]], "fractional_positions": {"Be": "0.0376 0.9174 0.9996", "Zr": "0.0039 0.0005 0.5089; 0.0088 0.2691 0.2742; 0.9880 0.2409 0.7637; 0.0110 0.5129 0.0014; 0.0052 0.5057 0.5146; 0.9895 0.7536 0.2538; 0.9875 0.7503 0.7579; 0.2292 0.0116 0.2501; 0.2383 0.0177 0.7645; 0.2628 0.2461 0.0052; 0.2566 0.2437 0.5094; 0.2377 0.5130 0.2559; 0.2416 0.5091 0.7582; 0.2677 0.7484 0.0053; 0.2530 0.7539 0.5127; 0.5140 0.0050 0.0077; 0.4962 0.9983 0.5125; 0.4891 0.2459 0.2581; 0.4897 0.2474 0.7540; 0.5095 0.5048 0.0065; 0.4997 0.5021 0.5075; 0.4848 0.7438 0.2588; 0.4895 0.7469 0.7541; 0.7371 0.9936 0.2733; 0.7435 0.0172 0.7624; 0.7562 0.2560 0.0065; 0.7578 0.2465 0.5050; 0.7449 0.5020 0.2603; 0.7419 0.5109 0.7549; 0.7600 0.7475 0.0117; 0.7586 0.7478 0.5119", "O": "0.1408 0.1629 0.1464; 0.1056 0.1317 0.3926; 0.1355 0.1337 0.6332; 0.1288 0.1616 0.8779; 0.0808 0.4201 0.1688; 0.1535 0.3824 0.4028; 0.0862 0.3955 0.6690; 0.1773 0.4123 0.9266; 0.1430 0.6546 0.1363; 0.0998 0.6333 0.3864; 0.1377 0.6354 0.6343; 0.1134 0.6475 0.8830; 0.0654 0.9142 0.1508; 0.1533 0.8861 0.3972; 0.0928 0.8897 0.6561; 0.1681 0.9025 0.9180; 0.3970 0.1180 0.1365; 0.3499 0.1113 0.3860; 0.3883 0.1215 0.6370; 0.3666 0.1106 0.8868; 0.3357 0.3628 0.1638; 0.4126 0.3549 0.4123; 0.3349 0.3629 0.6572; 0.4227 0.3560 0.9123; 0.3929 0.6166 0.1359; 0.3482 0.6152 0.3888; 0.3891 0.6209 0.6352; 0.3625 0.6147 0.8836; 0.3271 0.8599 0.1624; 0.4111 0.8537 0.4143; 0.3379 0.8676 0.6586; 0.4253 0.8551 0.9157; 0.6632 0.1237 0.1345; 0.6021 0.1298 0.3889; 0.6400 0.1436 0.6370; 0.6091 0.1446 0.8876; 0.5946 0.3815 0.1526; 0.6576 0.3877 0.4065; 0.5839 0.4011 0.6639; 0.6686 0.4023 0.9093; 0.6431 0.6280 0.1350; 0.6027 0.6293 0.3834; 0.6380 0.6411 0.6341; 0.6096 0.6427 0.8860; 0.5803 0.8895 0.1651; 0.6512 0.8861 0.4166; 0.5867 0.9010 0.6687; 0.6753 0.9016 0.9158; 0.8589 0.1245 0.3665; 0.8899 0.1180 0.6317; 0.8550 0.1272 0.8873; 0.8431 0.3346 0.1677; 0.9066 0.3705 0.4147; 0.8335 0.3619 0.6576; 0.9212 0.3653 0.9130; 0.8938 0.6137 0.1373; 0.8511 0.6206 0.3858; 0.8899 0.6214 0.6364; 0.8585 0.6196 0.8831; 0.8245 0.8516 0.1684; 0.9035 0.8684 0.4057; 0.8382 0.8659 0.6595; 0.9295 0.8541 0.9234"}}, "notes_on_the_results": {"doubts": ["In PET-MAD the free path passes through a structure 25 meV per formula unit below both polar states. The barrier that is given counts from the start, and the climb out of that structure is larger."]}, "run_times": ["tighter r²SCAN+rVV10 relaxations of the phases in our DFT code, 5 runs (95 atoms): 46 to 81 s each on 8 vCPUs (AMD EPYC, AMD EPYC 9755).", "one route's r²SCAN+rVV10 relaxations and elastic bands in our DFT code, with starts and steps from PET-MAD, 4 runs (95 atoms): 272 to 2,130 s each on 8 vCPUs (AMD EPYC 9755).", "a search for paths with PET-MAD, and its r²SCAN+rVV10 saddles in our DFT code, 2 runs (95 atoms): 932 to 1,309 s each on 16 vCPUs (Intel Xeon 6975P-C, Intel Xeon Platinum 8488C).", "r²SCAN+rVV10 single points in our DFT code, with a search for lower electronic states and Bader charges (95 atoms): 1,451 s on 8 vCPUs (AMD EPYC 9755).", "the phases, bands and saddle relaxed again in r²SCAN, in our DFT code, with steps from PET-MAD (95 atoms): 1,472 s on 8 vCPUs (AMD EPYC 9755).", "tighter r²SCAN relaxations of the phases in our DFT code (95 atoms): 229 s on 8 vCPUs (AMD EPYC 9755).", "r²SCAN single points in our DFT code, with a search for lower electronic states (95 atoms): 509 s on 8 vCPUs (AMD EPYC 9755).", "the phases, bands and saddle relaxed again in PBEsol, in our DFT code, with steps from PET-MAD (95 atoms): 875 s on 8 vCPUs (AMD EPYC 9755).", "tighter PBEsol relaxations of the phases in our DFT code (95 atoms): 165 s on 8 vCPUs (AMD EPYC 9755).", "PBEsol single points in our DFT code, with a search for lower electronic states (95 atoms): 112 s on 8 vCPUs (AMD EPYC 9755).", "the phases, bands and saddle relaxed again in LDA, in our DFT code, with steps from PET-MAD (95 atoms): 983 s on 8 vCPUs (AMD EPYC 9755).", "tighter LDA relaxations of the phases in our DFT code (95 atoms): 168 s on 8 vCPUs (AMD EPYC 9755).", "LDA single points in our DFT code, with a search for lower electronic states (95 atoms): 120 s on 8 vCPUs (AMD EPYC 9755).", "HSE06 single points in our DFT code, with a search for lower electronic states (95 atoms): 58 s on one H100.", "r²SCAN+rVV10 single points in our DFT code, with a search for lower electronic states and Berry phases (95 atoms): 1,275 s on 8 vCPUs (AMD EPYC 9755).", "r²SCAN single points in our DFT code, with a search for lower electronic states and Berry phases (95 atoms): 1,142 s on 8 vCPUs (AMD EPYC 9755).", "PBEsol single points in our DFT code, with a search for lower electronic states and Berry phases (95 atoms): 346 s on 8 vCPUs (AMD EPYC 9755).", "LDA single points in our DFT code, with a search for lower electronic states and Berry phases (95 atoms): 213 s on 8 vCPUs (AMD EPYC 9755)."]}